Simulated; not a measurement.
{"film": "amorphous In–Ga oxide (In:Ga = 1:2)", "defect": "an oxygen vacancy", "method": "Plane-wave PAW DFT in VASP 6.6.1, with the potentials In_d, Ga_d_GW, Zn, O and H, at 450 eV, in a periodic amorphous cell of about 72 metal atoms, made self-consistent at the one k-point (¼, ¼, ¼). Each run begins with a rough one in PBEsol, which in a charged cell gives a BRMIX warning, as it starts from neutral atoms. Every run is a single point at a structure that r²SCAN relaxed in our DFT code, in a cell that a learned potential had quenched. A defect's structure is a minimum from a search about one site. It needn't be the lowest there, nor its charge the stable one. The cell has one defect for about 100 O, and a uniform background cancels any charge. Its O are matched to the perfect film's by the least movement, which also names any vacant site, and a distance from the defect is from the nearest of that site and its H. r²SCAN and LAK are meta-GGAs, and HSE06 is a screened hybrid. A shift is a core electron's binding energy, as XPS sees it, less its element's mean in the perfect cell. An initial-state shift has no hole, and is that of the depth of r²SCAN's 1s level, for the metals too. A shift with the hole comes from the cost in total energy of taking an electron from one atom's O 1s, In 3d, Ga 2p or Zn 2p shell and out of the cell, while the valence electrons relax, without spin, and the atoms and the other core electrons are held. That cost less the 1s level's depth is set against its mean over eight O, or two atoms of that metal, drawn at random from the perfect cell, and the difference is added to the initial-state shift. A defect's cell is aligned with the perfect one on the levels of the half of the atoms that lie furthest from the defect. The atoms described are any hydroxyl's O, the nearest metal to any H on metal and, where electrons are trapped, the nearby metal or pair of metals whose spheres gain most s electrons in r²SCAN. Beside an H, those must also match the metals that hold the electrons in our DFT code. If that leaves no O or no metal, the most changed one is added, which is that within 4 Å whose 1s level the defect moves most, up or down. In, Ga and Zn count as bonded to O within 2.65, 2.35 and 2.5 Å, and to H within 2.45, 2.2 and 2.25, and H to O within 1.3.", "film's_making": "The film is modelled by 8 cubic, periodic and stoichiometric cells of 180 atoms, with no surface and no hydrogen of their own. A learned potential cooled each from a melt, at 10 K/ps from 1,900 to 700 K, at no pressure. r²SCAN relaxed the cells to zero pressure, though a cube keeps a shear stress of about 1 GPa, and aged them: it put a vacancy (neutral, and +2) or a proton at each O, or a hydride beside each metal atom, relaxed, undid that and relaxed again, and kept any form that was over 0.04 eV lower with no O–O or metal–metal bond. A wider search can still find lower ones. A sputtered or ALD film isn't made so, and its structure may differ.", "known_errors": "An initial-state shift can have the wrong sign beside a defect: in our first 450 or so defects, r²SCAN's hole added 0.4 to 1.0 eV at a hydroxyl, and took 0.3 to 1.0 eV from a metal with trapped electrons, 0.2 ± 0.1 from a hydride's metal and 0.1 ± 0.2 from an O beside a vacancy. Beside a charged defect that was alone, with no free carriers, the shifts would be roughly 0.2 eV higher for each positive charge and lower for each negative one, which can be 100% of them, and that isn't added. The few drawn atoms leave the zero of the shifts with a hole unsure by about 0.04 eV, or 8% of a shift of 0.5 eV. In five defects' cells, a cutoff of 600 eV or four k-points moved r²SCAN's shifts by at most 0.01 eV, or 2% of their mean size. Between gases, such shifts were within about 5% of those of PySCF with all electrons, though each metal had only two or three gases. No larger cell was tried, and no second code has repeated a film.", "lab_check": "Against hydroxyls' measured O 1s shifts in eight crystalline hydroxides and oxyhydroxides, r²SCAN's were 14% (0.16 eV) off on average, mostly too small, which passes our bar of 25%. LAK's and HSE06's were 12% off. In amorphous InGaZnO₄, ZnGa₂O₄ and ZnAl₂O₄, seven separations of O 1s from a metal's line, less the same in that metal's own oxide, were 92% (0.23 eV) off in r²SCAN, which misses that bar, though the sources themselves scatter by 0.1 to 0.3 eV. The shifts of metal–metal bonds in GaSe and InSe had the right sign and were 33% too small, but are too few for a test. No shift at a vacancy or a hydride was checked.", "series": "XPS shifts: oxygen vacancies in amorphous In–Ga oxide (In:Ga = 1:2)", "cell": {"name": "cell 2, site 166", "atoms_with_no_defect": "In24 Ga48 O108", "side_Å": 13.1, "film's_density_g/cm³": 5.82}, "charge": "0", "metals_about_the_vacant_site_in_the_perfect_film": "Ga4", "atoms_within_4_Å_of_the_defect_or_described_below,_by_their_numbers_in_this_cell,_xyz_in_Å": "the vacant site: 0.00 0.00 0.00; Ga 56: -1.14 0.51 -1.34; Ga 51: 0.32 2.05 -0.17; O 95: -0.75 -1.33 -1.58; Ga 48: -0.09 -1.11 1.96; Ga 55: 0.99 -1.89 -0.93; O 103: 1.15 0.29 2.11; O 113: 0.58 -2.37 0.81; O 74: 2.13 1.64 -0.32; O 88: -1.88 -0.89 1.95; O 168: -0.39 2.42 1.52; O 107: 2.75 -1.26 -0.40; O 82: -2.99 0.40 -0.87; O 118: 1.57 -0.26 -2.73; Ga 42: 3.14 0.36 0.51; Ga 43: -3.16 0.06 0.99; O 108: -1.17 1.10 -3.19; Ga 31: 0.60 1.82 3.09; O 140: 0.07 3.55 -1.31; In 12: 2.86 1.33 -2.35; Ga 50: -1.24 -1.92 -3.26", "atoms": [{"line": "O 1s of atom 95", "is": "the most changed O within 4 Å", "neighbours_(and_how_many_O_each_metal_has)": "Ga at 1.85 Å (4 O), Ga at 1.90 Å (3 O), Ga at 1.93 Å (4 O)", "from_the_defect_Å": 2.2, "in_the_perfect_film": "Ga at 1.79 Å (4 O), Ga at 1.89 Å (5 O), Ga at 2.00 Å (6 O)", "moved_from_there_Å": 0.31, "initial-state_shift_in_r²SCAN_eV": 0.53, "of_which_the_change_from_the_perfect_film_eV": 0.7, "shift_with_the_hole_eV": {"r²SCAN": 0.58, "LAK": 0.59, "HSE06": 0.59}}, {"line": "Ga 2p of atom 56", "is": "a metal with a share of the trapped electrons", "neighbours": "O at 1.90, 1.92 and 1.94 Å; nearest metal Ga at 2.42 Å", "from_the_defect_Å": 1.83, "in_the_perfect_film": "O at 1.87, 1.89, 1.94, 1.95 and 1.96 Å; nearest metal Ga at 2.82 Å", "moved_from_there_Å": 0.2, "s_electrons_gained_in_r²SCAN": 0.17, "initial-state_shift_in_r²SCAN_eV": 0.25, "of_which_the_change_from_the_perfect_film_eV": 0.19, "shift_with_the_hole_eV": {"r²SCAN": -0.08, "LAK": -0.13, "HSE06": -0.11}}, {"line": "Ga 2p of atom 51", "is": "a metal with a share of the trapped electrons", "neighbours": "O at 1.86, 1.87 and 1.90 Å; nearest metal Ga at 2.42 Å", "from_the_defect_Å": 2.09, "in_the_perfect_film": "O at 1.81, 1.84, 1.88 and 1.89 Å; nearest metal Ga at 2.82 Å", "moved_from_there_Å": 0.59, "s_electrons_gained_in_r²SCAN": 0.06, "initial-state_shift_in_r²SCAN_eV": -0.11, "of_which_the_change_from_the_perfect_film_eV": -0.06, "shift_with_the_hole_eV": {"r²SCAN": -0.43, "LAK": -0.54, "HSE06": -0.46}}], "other_atoms_within_4_Å": {"columns": "the atom (and its neighbours), its distance from the defect in Å, its initial-state shift in r²SCAN, and the change in that from the perfect film, in eV", "rows": ["Ga 48 (4 O, was 5 O) 2.26 0.09 0.38", "Ga 55 (4 O, was 6 O) 2.32 0.32 0.44", "O 103 (InGa2) 2.42 0.17 0.14", "O 113 (Ga3) 2.57 -0.08 0.56", "O 74 (InGa2) 2.70 0.05 -0.34", "O 88 (Ga3) 2.85 0.34 0.30", "O 168 (InGa2) 2.89 -0.28 -0.11", "O 107 (InGa2) 3.05 0.01 0.21", "O 82 (InGa2) 3.14 0.72 0.10", "O 118 (In2Ga, was In2Ga2) 3.16 -0.35 -0.23", "Ga 42 (4 O) 3.20 -0.08 -0.11", "Ga 43 (4 O) 3.31 0.30 0.14", "O 108 (Ga3) 3.58 0.58 0.09", "Ga 31 (5 O) 3.64 0.11 0.12", "O 140 (InGa2, was Ga3) 3.78 -0.12 -0.21", "In 12 (5 O) 3.94 -0.19 -0.15", "Ga 50 (4 O) 3.98 0.23 0.24"]}, "initial-state_shifts_in_r²SCAN_of_the_cell's_107_O": {"mean_change_from_the_perfect_film_of_the_11_within_4_Å_eV": 0.11, "greatest_eV": {"here": 0.89, "at_the_same_sites_in_the_perfect_film": 0.82}, "number_over_+0.8_eV": {"here": 2, "at_the_same_sites_in_the_perfect_film": 1}}, "mean_seconds_for_one_hole_on_16_vCPUs,_with_the_last_two_starting_from_r²SCAN's_orbitals": {"the start in PBEsol": 295, "r²SCAN": 488, "LAK": 649, "HSE06": 3131}, "run_times": ["r²SCAN ground state, with core levels and field gradients, in VASP, 2 runs (179 to 180 atoms): 684 to 780 s each on 16 vCPUs (AMD EPYC).", "single points with a core hole in r²SCAN, then LAK, then HSE06, in VASP, 3 runs (179 atoms): 3,790 to 5,022 s each on 16 vCPUs (AMD EPYC, Intel Xeon).", "LAK ground state, with core levels and field gradients, in VASP (179 atoms): 1,039 s on 16 vCPUs (AMD EPYC).", "HSE06 ground state, with core levels and field gradients, in VASP (179 atoms): 3,308 s on 16 vCPUs (Intel Xeon)."]}